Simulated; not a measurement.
{"formula": "Ra4Te3Se", "space_group": "Cmmm", "property": "spin–orbit splittings at the band edges", "method": {"name": "r²SCAN with spin–orbit coupling", "program": "dft", "known_error": "In our tests on 11 semiconductors with no atom heavier than tellurium, r²SCAN's split-off energies were typically 5% under the measured ones (in Carrier and Wei, arXiv:cond-mat/0403409), while its gaps are usually too narrow, and its spin splittings have had only one test against measurement (Sakano et al., arXiv:1205.3005)."}, "notes": ["The bands, and so the gap, were made self-consistent with spin–orbit coupling, with no atom moved.", "The crystal has an inversion, which with time reversal keeps every level twofold, so no band's spins are split.", "The remaining notes are on the crystal's structure and ground state.", "Nearly all the compounds of Ra from which the hull is built are copies of like elements' compounds, so a missing competing phase is likelier than usual.", "The gap in r²SCAN+rVV10 is typically 20 to 30% too narrow, by our tests.", "With spin–orbit coupling a gap in r²SCAN+rVV10 is usually too narrow, so it needn't be nearer the real one than the gap without."], "caution": "Some of these results are doubtful; see the notes after them.", "structure": {"cell": {"a": 10.067, "b": 14.228, "c": 5.028}, "sites": [["Ra", "4g", 0.2404, 0, 0], ["Ra", "4j", 0, 0.2448, 0.5], ["Te", "2c", 0.5, 0, 0.5], ["Te", "4e", 0.25, 0.25, 0], ["Se", "2d", 0, 0, 0.5]], "relaxed_in": "r²SCAN+rVV10", "starting_structure": "a guess, made by putting other elements into another crystal's structure, with its cell estimated from like compounds, by learned potentials and a fit to DFT's volumes"}, "values": {"r²SCAN_gap_without_the_coupling_eV": 2.22, "r²SCAN_gap_with_the_coupling_eV": 1.98, "valence_top_at": "Γ", "conduction_bottom_at": "Γ", "valence_spin_splitting_meV": 0, "valence_spin_splitting_coefficient_α_eV_Å": 0, "conduction_spin_splitting_meV": 0, "conduction_spin_splitting_coefficient_α_eV_Å": 0}, "ground_state": {"method": "r²SCAN+rVV10", "program": "dft", "energy_above_hull_meV_per_atom": 14, "magnetic_order": "none"}, "notes_on_the_results": {"notes": ["Without the coupling, the valence edge at Γ has three levels within 47 meV. With it, the second pair of levels there lies 28 meV lower than the first, and the third 152 meV lower. The closest fit to one threefold level has a split-off energy of 134 meV. That doesn't count as a value, since without the coupling another level lies only 165 meV beyond them, and may be among those pairs.", "Without the coupling, the conduction edge isn't a threefold level that lies clear of the other bands, so it gets no split-off energy."]}, "run_times": {"this_property": ["r²SCAN single point, 2 runs (8 atoms): 7 s (32 k-points) and 13 s (120 k-points) on 4 vCPUs (AMD EPYC).", "r²SCAN single point with band energies, 2 runs (8 atoms, 32 k-points): 14 s (bands at 33 k-points) and 22 s (bands at 8 k-points) on 4 vCPUs.", "r²SCAN+SOC single point with band energies (8 atoms, 32 k-points, with a search for the band edges over many further k-points): 4.8 min on 16 vCPUs (Intel Xeon).", "Together these used 80 vCPU-minutes."]}}